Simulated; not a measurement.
{"formula": "Pb2Ti4O9F2", "space_group": "C2/m", "property": "relaxed structure and formation energy", "method": {"name": "r²SCAN", "program": "dft", "known_error": "On oxides and halides in our tests, it missed measured formation enthalpies by 0.07 eV per atom and volumes by 1% on average. Its competing phases and elements may have used any of our builds. Put on one zero, their energies agreed within 0.13 meV per atom in nine of ten, but about one magnetic run in fifty ended in another state."}, "notes": ["A learned potential took the relaxation's first steps, and DFT finished it. No distortion of lower symmetry was looked for, except any that an order of spins or orbitals brings, so the crystal may be unstable against one.", "The values with spin–orbit coupling rest on a further run, with no atom moved. All the others leave it out. In our tests on four compounds of Pb, formation energies lay 0.12 eV per atom below measured enthalpies on average without the coupling, and 0.03 below with it.", "The hull is built from a list of measured and predicted phases of these elements, in the same method. Most of those were relaxed by a learned potential and then loosely by DFT, which in a few left the potential's cell as it was.", "In our tests the cohesive energies of 22 transition metals missed by 0.4 eV per atom on average, and a compound carries its elements' errors in proportion.", "Without spin–orbit coupling, which lowers free atoms of Tl, Pb, Bi and Po, the cohesive energy is too high.", "A label such as Ti1 counts that element's sites, in the structure's order.", "Our list of phases has no other structure of this formula, so none was compared.", "The gap in r²SCAN is typically 20 to 30% too narrow, by our tests."], "values": {"formation_energy_eV_per_atom": -2.969, "energy_above_hull_meV_per_atom": 0, "cohesive_energy_eV_per_atom": 6.01, "band_gap_eV": 2.73, "gap_is_direct": false, "least_direct_gap_eV": 3.03, "density_g_per_cm3": 6.18, "volume_Å3_per_atom": 12.45, "magnetic_order": "none", "formation_energy_with_spin_orbit_eV_per_atom": -2.927, "band_gap_with_spin_orbit_eV": 2.72, "least_direct_gap_with_spin_orbit_eV": 3.02, "dimensions_of_bonding": 3, "is_polar": false, "nearest_neighbours_Å": {"Ti–O": 1.76, "Ti–F": 2.29, "Pb–F": 2.42}, "neighbours": {"Pb": "3 F (1 at 2.42 and 2 at 2.57 Å) and 4 O (2 at 2.50 and 2 at 2.91 Å) [1 more O at 3.12 Å]", "Ti1": "6 O at 1.91 to 2.00 Å [TiO₆ octahedron, angles 79 to 100°]", "Ti2": "5 O at 1.76 to 2.07 Å and 1 F at 2.29 Å [TiO₅F octahedron, uneven bonds, angles 79 to 100°]", "O1": "2 Ti at 1.86 Å (180° apart)", "O2": "2 Ti at 1.91 and 2.00 Å (101° apart) and 2 Pb at 2.50 Å", "O3": "2 Ti at 1.76 and 1.98 Å (166° apart) and 2 Pb at 2.91 Å", "O4 and O5": "3 Ti at 1.93 to 2.07 Å", "F": "1 Ti at 2.29 Å and 3 Pb (1 at 2.42 and 2 at 2.57 Å)"}, "shortest_distances_of_other_pairs_Å": {"Ti–Ti": 3.01, "Pb–Ti": 3.49, "Pb–Pb": 3.82}, "lowest_mixture_of_other_formulas": [{"formula": "PbTi3O7", "space_group": "P2_1/m", "share_of_atoms": 0.647, "formation_energy_eV_per_atom": -2.979, "structure_is_from": "the Materials Project"}, {"formula": "PbF2", "space_group": "Fm-3m", "share_of_atoms": 0.176, "formation_energy_eV_per_atom": -2.557, "structure_is_from": "the Materials Project"}, {"formula": "TiO2", "space_group": "I4_1/amd", "share_of_atoms": 0.176, "formation_energy_eV_per_atom": -3.326, "structure_is_from": "the Materials Project"}], "energy_above_that_mixture_meV_per_atom": -4}, "measured": ["The measured optical gap is 3 eV, at an unstated temperature, by diffuse reflectance spectroscopy, taken here to be of the form with space group C2/m (Wakayama et al., Journal of Physical Chemistry C, 2018).", "Measured: band gap 3.0 eV (powder, UV-visible diffuse reflectance)."], "structure": {"cell": {"a": 14.771, "b": 3.819, "c": 10.272, "beta": 133.09}, "sites": [["Pb", "4i", 0.4166, 0, 0.1605], ["Ti", "4i", 0.1214, 0, 0.5469], ["Ti", "4i", 0.16, 0, 0.2255], ["O", "2a", 0, 0, 0], ["O", "4i", 0.0617, 0, 0.6632], ["O", "4i", 0.1202, 0, 0.3527], ["O", "4i", 0.3021, 0, 0.758], ["O", "4i", 0.3517, 0, 0.4293], ["F", "4i", 0.2147, 0, 0.064]], "relaxed_in": "r²SCAN", "before_relaxation": {"source": "a calculated one from the Materials Project", "space_group": "C2/m", "cell": {"a": 15.024, "b": 3.843, "c": 10.496, "beta": 133.53}, "sites": [["Pb", "4i", 0.4153, 0, 0.1637], ["Ti", "4i", 0.1214, 0, 0.547], ["Ti", "4i", 0.158, 0, 0.2268], ["O", "2a", 0, 0, 0], ["O", "4i", 0.0628, 0, 0.6616], ["O", "4i", 0.1155, 0, 0.3479], ["O", "4i", 0.3019, 0, 0.7548], ["O", "4i", 0.3517, 0, 0.432], ["F", "4i", 0.2123, 0, 0.0618]]}}, "notes_on_the_results": {"notes": ["Through its 4 O and 3 F, Pb shares faces with 2 Pb, edges with 2 Pb and 2 Ti, and corners with 7 Ti. Through its 6 O, Ti1 shares edges with 2 Pb and 3 Ti, and corners with 2 Pb and 3 Ti (Ti–O–Ti 163 to 166°). Through its 5 O and 1 F, Ti2 shares edges with 2 Ti, and corners with 5 Pb and 4 Ti (Ti–O–Ti 153 to 180°).", "The formation energy is relative to fcc Pb, ω-Ti (lower in r²SCAN than its usual form), O₂ molecules and F₂ molecules.", "The TiO₂ in the mixture lies 14 meV per atom below its usual form, which is in space group P4_2/mnm (COD 9001681).", "The relaxed crystal is itself among the listed phases, one from the Materials Project, and the Materials Project or the COD lists a sample in its space group.", "No moments survive from a start with parallel spins.", "The band gap is indirect, from the zone-boundary point k = (0.5, 0.5, −0.5) to the zone-boundary point k = (0, 0, 0.5). The least direct gap lies at a point near k = (0.29, 0, 0.24). Here k is in the reciprocal axes of the conventional cell."]}, "run_times": {"relaxation_and_ground_state": ["r²SCAN single point, 2 runs (17 atoms): 9 s (30 k-points) and 17 s (48 k-points, spin-polarised) on 4 vCPUs (AMD EPYC).", "r²SCAN single point (17 atoms, 180 k-points): 10 s on 16 vCPUs (AMD EPYC).", "r²SCAN relaxation (17 atoms, 48 k-points, 9 steps): 11 s on 16 vCPUs (AMD EPYC).", "r²SCAN single point with band energies, 2 runs (17 atoms, 48 k-points): 7 s (bands at 57 k-points) and 11 s (bands at 116 k-points) on 16 vCPUs (AMD EPYC).", "r²SCAN single point with band energies (17 atoms, 48 k-points, bands at 20 k-points): 14 s on 4 vCPUs (AMD EPYC).", "r²SCAN+SOC single point with band energies (17 atoms, 30 k-points, bands at 13 k-points): 10 s on 16 vCPUs (AMD EPYC).", "Together these used 16 vCPU-minutes."]}}